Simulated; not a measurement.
{"formula": "Ba9In4N", "space_group": "I4/m", "property": "relaxed structure and formation energy", "method": {"name": "r²SCAN", "program": "dft", "known_error": "On alloys and other crystals with few anions or none in our tests, it missed measured formation enthalpies by 0.05 eV per atom and volumes by 1.5% on average. Its competing phases and elements may have used any of our builds. Put on one zero, their energies agreed within 0.13 meV per atom in nine of ten, but about one magnetic run in fifty ended in another state."}, "notes": ["A learned potential took the relaxation's first steps, and DFT finished it. No distortion of lower symmetry was looked for, except any that an order of spins or orbitals brings, so the crystal may be unstable against one.", "The hull is built from a list of measured and predicted phases of these elements, in the same method. Most of those were relaxed by a learned potential and then loosely by DFT, which in a few left the potential's cell as it was.", "The states at the Fermi level are averaged over about 0.1 eV.", "A label such as Ba1 counts that element's sites, in the structure's order.", "The formation energy is relative to bcc Ba, tetragonal In and N₂ molecules.", "Our list of phases has no other structure of this formula, so none was compared."], "caution": "Some of these results are doubtful; see the notes after them.", "structure": {"cell": {"a": 14.096, "c": 5.958}, "sites": [["Ba", "2a", 0, 0, 0], ["Ba", "8h", 0.1126, 0.3614, 0], ["Ba", "8h", 0.3331, 0.5898, 0], ["In", "8h", 0.1123, 0.7583, 0], ["N", "2b", 0, 0, 0.5]], "relaxed_in": "r²SCAN", "before_relaxation": {"source": "a calculated one, made by putting other elements into a structure from the Materials Project or the Crystallography Open Database and relaxing it with the learned potential PET-OMat", "space_group": "I4/m", "cell": {"a": 14.122, "c": 5.996}, "sites": [["Ba", "2a", 0, 0, 0], ["Ba", "8h", 0.1104, 0.3642, 0], ["Ba", "8h", 0.332, 0.5924, 0], ["In", "8h", 0.1135, 0.7577, 0], ["N", "2b", 0, 0, 0.5]]}}, "values": {"formation_energy_eV_per_atom": -0.479, "energy_above_hull_meV_per_atom": 18, "cohesive_energy_eV_per_atom": 2.82, "band_gap_eV": 0.0, "states_at_fermi_level_per_eV_per_atom": 0.77, "unenhanced_sommerfeld_coefficient_mJ_per_K2_per_mol_of_atoms": 1.82, "density_g_per_cm3": 4.79, "volume_Å3_per_atom": 42.28, "magnetic_order": "antiferromagnetic", "kind_of_order_is_decided_in_this_method": true, "net_moment_μB_per_formula_unit": 0.0, "dimensions_of_bonding": 3, "is_polar": false, "nearest_neighbours_Å": {"Ba–N": 2.67, "Ba–In": 3.59}, "neighbours": {"Ba1": "2 N at 2.98 Å (180° apart) and 4 In at 3.76 Å", "Ba2": "4 In (1 at 3.59, 2 at 3.64 and 1 at 3.95 Å) and 8 Ba at 4.06 to 4.64 Å", "Ba3": "1 N at 2.67 Å, 5 In (2 at 3.75, 1 at 3.92 and 2 at 4.26 Å) and 8 Ba at 3.78 to 4.48 Å", "In": "10 Ba at 3.59 to 4.26 Å", "N": "6 Ba (4 at 2.67 and 2 at 2.98 Å) [NBa₆ octahedron, uneven bonds]"}, "lowest_mixture_of_other_formulas": [{"formula": "Ba28In11", "space_group": "Imm2", "share_of_atoms": 0.529, "formation_energy_eV_per_atom": -0.395, "structure_is_by_analogy": true}, {"formula": "Ba3InN", "space_group": "C2/m", "share_of_atoms": 0.276, "formation_energy_eV_per_atom": -0.602, "structure_is_from": "our own calculations"}, {"formula": "Ba6In5N", "space_group": "R-3c", "share_of_atoms": 0.195, "formation_energy_eV_per_atom": -0.629, "structure_is_from": "the Materials Project"}], "energy_above_that_mixture_meV_per_atom": 18}, "notes_on_the_results": {"notes": ["DFT often gives a metal weak moments that the real one lacks, so this one's may not be real."]}, "run_times": {"relaxation_and_ground_state": ["The learned potential PET-MAD, first guess at the structure, which DFT may not use (14 atoms): 16 s on 4 vCPUs (AMD EPYC).", "r²SCAN single point, 2 runs (14 atoms): 17 s (81 k-points, light settings) and 53 s (24 k-points, spin-polarised) on 4 vCPUs (AMD EPYC).", "r²SCAN single point, 14 runs (spin-polarised, light settings): from 15 s (14 atoms, 81 k-points) to 2.5 min (28 atoms, 48 k-points) on 16 vCPUs (AMD EPYC), summing to 11 min.", "r²SCAN relaxation, 3 runs (14 atoms, spin-polarised): from 49 s (81 k-points, 6 steps) to 97 s (160 k-points, 4 steps) on 16 vCPUs (AMD EPYC), summing to 3.9 min.", "r²SCAN single point with band energies (14 atoms, 160 k-points, bands at 138 k-points, spin-polarised): 86 s on 16 vCPUs (AMD EPYC).", "Together these used 4.3 vCPU-hours."]}}